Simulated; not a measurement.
{"formula": "Na2Fe(SO4)2·2H2O", "space_group": "P2_1/c", "property": "dielectric response", "method": {"name": "r²SCAN+U (U = 2.5 eV on Fe) finite displacements for the vibrations and the Born charges, by forces and Berry phases, and HSE06 perturbation theory for the electronic permittivity, at 0 K, in its magnetic order and averaged over that order's domains", "program": "dft", "known_error": "In our tests of this method on magnetic insulators in which HSE06 gave a value, most of them with a U, the electronic permittivity was typically 5% from the measured one (12 crystals, whose mean errors reached 10%), and the static one typically 7% (15, many measured at room temperature, whose mean errors reached 21%), but no tested crystal was molecular or hydrogen-bonded."}, "notes": ["Perturbation theory here doesn't take r²SCAN with spin, so the electronic permittivity is HSE06's, on the same structure.", "Harmonic stretches of bonds to H lie several per cent above the real ones.", "Any group that turns in the real crystal, and would add to the static permittivity, is held here in one orientation.", "The indices and the reflectance, at normal incidence, hold well below the gap and above the vibrations, and the polarisability is by Clausius and Mossotti's relation. A single permittivity is a mean over directions, and the single index and the reflectance follow from the mean electronic permittivity. The principal indices are listed lowest first, and the birefringence is their spread.", "Tensors have x along a and y in the plane of a and b, and a Born tensor is that of the atom at its site's listed position, with a row for each direction of the field. An element's sites are numbered in the structure's order.", "The listed frequencies are harmonic, at Γ and transverse, with each degenerate set given once. Stability away from Γ wasn't calculated.", "The remaining notes are on the crystal's structure and ground state.", "In our tests on oxides, the gap in r²SCAN with a U missed measured ones by 0.5 eV on average, and was about as often too wide as too narrow.", "r²SCAN+U can choose the wrong magnetic order, or give one to a crystal that really has none."], "structure": {"cell": {"a": 5.72, "b": 12.916, "c": 5.453, "beta": 105.96}, "sites": [["Na", "4e", 0.4243, 0.1175, 0.7464], ["Fe", "2a", 0, 0, 0], ["H", "4e", 0.0927, 0.2044, -0.0027], ["H", "4e", 0.3172, 0.1533, 0.1885], ["S", "4e", 0.223, 0.6175, 0.0734], ["O", "4e", 0.013, 0.1696, 0.4894], ["O", "4e", 0.1886, 0.1402, 0.0299], ["O", "4e", 0.2318, 0.5397, 0.873], ["O", "4e", 0.2661, 0.5609, 0.3225], ["O", "4e", 0.4245, 0.6914, 0.0909]], "relaxed_in": "r²SCAN+U (U = 2.5 eV on Fe)", "starting_structure": "a calculated one from the Materials Project"}, "values": {"static_permittivity": 7.18, "electronic_permittivity": 2.42, "ionic_permittivity": 4.76, "refractive_index": 1.56, "principal_refractive_indices": [1.546, 1.552, 1.568], "birefringence": 0.022, "reflectance_below_the_gap": 0.047, "electronic_polarisability_Å3_per_formula_unit": 14.8, "static_permittivity_tensor": [[6.46, 0, 0.65], [0, 8.01, 0], [0.65, 0, 7.06]], "electronic_permittivity_tensor": [[2.4, 0, 0.03], [0, 2.41, 0], [0.03, 0, 2.45]], "born_charges_e": [{"site": "Na", "mean": 1.14, "tensor": [[1.23, 0.07, 0.02], [0.07, 1.09, 0.08], [0.02, 0.03, 1.11]]}, {"site": "Fe", "mean": 2.3, "tensor": [[2.06, -0.03, -0.27], [-0.27, 2.18, -0.07], [-0.36, 0.17, 2.67]]}, {"site": "H1", "mean": 0.69, "tensor": [[0.5, -0.43, 0.02], [-0.4, 1.17, -0.16], [0.02, -0.17, 0.39]]}, {"site": "H2", "mean": 0.68, "tensor": [[0.97, 0.16, 0.58], [0.06, 0.28, 0], [0.41, 0.06, 0.78]]}, {"site": "S", "mean": 3.47, "tensor": [[3.37, 0.36, -0.22], [-0.21, 3.41, -0.08], [0.02, 0.28, 3.63]]}, {"site": "O1", "mean": -1.42, "tensor": [[-1.73, -0.54, -0.19], [-0.67, -1.55, -0.17], [-0.27, -0.12, -0.99]]}, {"site": "O2", "mean": -1.19, "tensor": [[-1.23, -0.04, -0.32], [0.03, -1.32, 0.09], [-0.17, 0.02, -1.03]]}, {"site": "O3", "mean": -1.5, "tensor": [[-1.04, 0.06, 0.11], [0.15, -1.46, -0.69], [0.13, -0.77, -2.0]]}, {"site": "O4", "mean": -1.54, "tensor": [[-1.23, -0.27, 0.37], [-0.2, -1.3, 0.6], [0.32, 0.62, -2.1]]}, {"site": "O5", "mean": -1.48, "tensor": [[-1.88, -0.57, -0.23], [-0.52, -1.42, -0.02], [-0.3, -0.11, -1.13]]}], "infrared_active_frequencies_cm-1": [41, 50, 71, 79, 95, 117, 131, 142, 145, 155, 164, 169, 170, 178, 187, 205, 207, 214, 231, 244, 247, 284, 293, 294, 294, 419, 438, 452, 464, 470, 482, 588, 590, 602, 604, 621, 623, 678, 702, 777, 786, 846, 878, 968, 972, 1034, 1036, 1081, 1141, 1164, 1190, 1693, 1699, 3345, 3351, 3370, 3380], "permittivity_that_each_adds": [0.25, 0.01, 0.37, 0.43, 0.03, 0.03, 0.29, 0.0, 0.42, 0.07, 0.32, 0.41, 0.05, 0.25, 0.04, 0.04, 0.1, 0.09, 0.34, 0.16, 0.01, 0.1, 0.12, 0.01, 0.01, 0.01, 0.01, 0.0, 0.0, 0.01, 0.0, 0.02, 0.07, 0.01, 0.01, 0.0, 0.05, 0.03, 0.0, 0.13, 0.01, 0.0, 0.01, 0.01, 0.01, 0.14, 0.0, 0.09, 0.04, 0.02, 0.05, 0.0, 0.01, 0.03, 0.0, 0.0, 0.02], "other_optical_frequencies_cm-1": [68, 81, 85, 103, 108, 118, 119, 126, 134, 150, 152, 157, 177, 194, 194, 196, 227, 235, 275, 277, 290, 291, 382, 385, 439, 449, 455, 464, 586, 590, 608, 610, 625, 626, 665, 687, 766, 773, 830, 874, 973, 973, 1015, 1017, 1120, 1127, 1179, 1181, 1692, 1707, 3345, 3350, 3366, 3425], "highest_polar_longitudinal_frequency_cm-1": 3427}, "ground_state": {"method": "r²SCAN+U", "program": "dft", "energy_above_hull_meV_per_atom": 0, "magnetic_order": "antiferromagnetic"}, "notes_on_the_results": {"notes": ["Of the 4.76 that the ions add to the mean permittivity, 0.43 comes from the vibration at 79 cm⁻¹ (kinetic energy 52% Na, 30% O and 13% Fe), 0.42 from that at 145 cm⁻¹ (50% Na and 41% O) and 0.41 from that at 169 cm⁻¹ (50% Fe and 40% O). The lowest vibration that adds 0.1 or more is at 41 cm⁻¹ (41% O, 26% Na, 17% Fe and 16% S), and adds 0.25. The polar vibrations' mean frequency, weighted by what each adds and taken over inverse squares, is 110 cm⁻¹.", "The lowest optical vibration's kinetic energy is 41% O, 26% Na, 17% Fe and 16% S, and the highest one's 94% H.", "The structure's symmetry forbids piezoelectricity.", "For comparison, the crystal was relaxed again and calculated wholly in PBEsol, with a U of 3.5 eV on Fe. Its volume there is 0.5% larger. Its gap on the k-mesh is then 3.44 eV. That gives a mean electronic permittivity of 2.62 and a static one of 7.74, with the lowest vibration at 44 cm⁻¹. That relaxation, and any run in PBEsol with phonons or Berry phases, count in this record's times, but not in its values."]}, "run_times": {"this_property": ["r²SCAN+U finite-difference Γ-point phonons with their ground state (76 atoms, 12 k-points, spin-polarised): 49 min on 16 vCPUs (AMD EPYC).", "r²SCAN+U single point with Berry-phase polarisation, 115 runs (76 atoms, 24 k-points, spin-polarised): 43 s to 6.9 min each on 16 vCPUs, summing to 3.2 h.", "HSE06 single point (76 atoms, 6 k-points, spin-polarised): 36 min on 16 vCPUs (Intel Xeon).", "HSE06 DFPT permittivity and Born charges with their ground state (76 atoms, 6 k-points, further k-points of its own for the field's response, spin-polarised): 25 min on 32 vCPUs (Intel Xeon).", "PBEsol+U single point, 3 runs (76 atoms, spin-polarised): from 12 s (12 k-points) to 1.8 min (56 k-points) on 16 vCPUs, summing to 2.3 min.", "PBEsol+U search for the lowest filling of the orbitals (76 atoms, 6 k-points, spin-polarised, light settings): 49 s on 16 vCPUs (AMD EPYC).", "PBEsol+U relaxation (76 atoms, 12 k-points, spin-polarised, 7 steps): 67 s on 16 vCPUs (Intel Xeon).", "PBEsol+U single point with band energies, 2 runs (76 atoms, 56 k-points, spin-polarised): 66 s (bands at 23 k-points) and 2.4 min (bands at 50 k-points) on 16 vCPUs (Intel Xeon).", "PBEsol+U DFPT Γ-point phonons, permittivity and Born charges with their ground state (76 atoms, 12 k-points, spin-polarised): 12 h on 16 vCPUs (AMD EPYC).", "Together these used 273 vCPU-hours."]}}